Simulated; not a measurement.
{"formula": "CrRh2Ir", "space_group": "P4/mmm", "property": "orbital make-up of the electronic states", "method": {"name": "r²SCAN, with Löwdin's projections of the states", "program": "our DFT code", "known_error": "In our tests on 61 crystals, our DFT code and VASP agreed within 0.05 eV on a centre and 1 point on a share nine times in ten, but another choice of orbitals often changes a share by 10 to 60% of itself, and typically moves a centre by 0.1 eV, or by 0.3 for an early metal's d and 0.7 for a metal's p."}, "notes": ["Our DFT code projects the states on free atoms' orbitals, made orthogonal by Löwdin's method, and our own script averages over energy, so counts and shares are approximate.", "A shell's centre is the mean energy of the middle 80% of its filled states, over all its element's atoms, and its marks are the means around their 10% and 90% points. Its count includes its share of the bonds, so a formally empty shell has one too.", "Energies are from the Fermi level, and states are counted down to −12 eV, or −17 for Cr 3d. A shell may have gaps between its marks, so its centre is a mean and needn't be a level. Weight in a distant band can pull a mark far out, and the centre too.", "Densities of states are of both spins, and are converged to about 5%, except beside narrow peaks and in dips. Those at the Fermi level are averaged over about 0.1 eV, so beside a steep edge they take in its tail.", "The rest of the states lies in shells that aren't named, such as most elements' outer s, or in no orbital, as between the atoms. Most metals' empty p shells aren't projected on, so their neighbours' counts and shares take in part of that weight.", "These states are calculated without spin–orbit coupling, which would split Ir 5d.", "The remaining notes are on the crystal's structure and ground state.", "r²SCAN puts the magnetic metals Cr, Fe and Co too low in energy beside many of their compounds, so one that has been made can seem unstable, most of all where that element is among its competing phases.", "r²SCAN can give a metal moments that are too large, or that the real one lacks, and can choose the wrong order."], "caution": "The crystal's structure or ground state is in some doubt; see the notes after the results.", "values": {"filled_shells": {"Cr 3d": {"electrons_per_atom": 4.9, "centre_eV": -2.46, "lower_mark_eV": -5.2, "upper_mark_eV": -0.6}, "Rh 4d": {"electrons_per_atom": 8.2, "centre_eV": -3.21, "lower_mark_eV": -5.6, "upper_mark_eV": -0.9}, "Ir 5d": {"electrons_per_atom": 7.9, "centre_eV": -3.42, "lower_mark_eV": -5.7, "upper_mark_eV": -0.8}}, "states_at_the_fermi_level_per_eV_per_atom": 0.9, "mean_states_per_eV_per_atom_in_ranges_from_the_fermi_level": {"−1.5 to 0 eV": 1.09, "−0.3 to 0 eV": 0.82, "0 to 0.3 eV": 0.91, "0 to 1.5 eV": 0.91}, "shares_at_the_fermi_level_percent": {"Rh 4d": 43, "Cr 3d": 25, "Ir 5d": 22, "the rest": 10}, "states_at_the_fermi_level_per_eV_per_atom_of_its_element": {"Cr 3d": 0.89, "Rh 4d": 0.77, "Ir 5d": 0.81}}, "structure": {"cell": {"a": 3.785, "c": 3.807}, "sites": [["Cr", "1a", 0, 0, 0], ["Rh", "2e", 0, 0.5, 0.5], ["Ir", "1c", 0.5, 0.5, 0]], "relaxed_in": "r²SCAN", "starting_structure": "a calculated one from the Open Quantum Materials Database"}, "ground_state": {"method": "r²SCAN", "program": "our DFT code", "energy_above_hull_meV_per_atom": 6, "magnetic_order": "antiferromagnetic", "kind_of_order_is_decided_in_this_method": false}, "notes_on_the_results": {"notes": ["Within 1.5 eV of the Fermi level the density of states, per eV and atom and averaged over about 0.1 eV, is highest (1.50) at the lower end of that range. Within 1.5 eV of the Fermi level it is lowest (0.47) at the upper end of that range.", "The remaining notes are on the crystal's structure and ground state.", "The magnetic order is undecided, since the lowest states are too close to rank with confidence."]}, "run_times": {"this_property": ["Our DFT code, r²SCAN single point with density of states (8 atoms, 9×9×9 k-mesh, 17×17×17 k-mesh for the density of states, spin-polarised): 21 s on 16 vCPUs (AMD EPYC)."]}}